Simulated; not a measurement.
{"formula": "ZrIr2Si2", "space_group": "P4/nmm", "property": "electric field gradients and quadrupole couplings", "method": {"name": "r²SCAN", "program": "dft", "known_error": "These runs use's own PAW data, which differ from the ground state's."}, "notes": ["The gradients are for atoms at rest. Vzz is the tensor's principal value of largest size. A coupling is the size of eQVzz/h, for the isotope's tabulated quadrupole moment Q (Stone, IAEA, INDC(NDS)-0833, 2021). A site's number counts its element's sites in the structure's order.", "Spin–orbit coupling is left out, which can move the gradients at and beside Ir. In our tests it moved some heavy elements' by next to nothing, and Bi's in Bi₂Se₃ by over half."], "caution": "Some of these results are doubtful; see the notes after them.", "values": {"sites": {"Zr": {"Vzz_1e21_V_per_m2": 4.8, "asymmetry": 0.0, "isotope": "91Zr", "quadrupole_coupling_size_MHz": 20.4, "highest_NQR_line_MHz": 6.12}, "Ir1": {"Vzz_1e21_V_per_m2": 1.61, "asymmetry": 0.0, "Vzz_axis": "along c", "isotope": "191Ir", "quadrupole_coupling_size_MHz": 31.8, "highest_NQR_line_MHz": 15.9}, "Ir2": {"Vzz_1e21_V_per_m2": 4.84, "asymmetry": 0.0, "Vzz_axis": "along c (towards a neighbouring Si)", "isotope": "191Ir", "quadrupole_coupling_size_MHz": 95.4, "highest_NQR_line_MHz": 47.7}, "Si1": {"Vzz_1e21_V_per_m2": -0.72, "asymmetry": 0.0}, "Si2": {"Vzz_1e21_V_per_m2": -2.42, "asymmetry": 0.0}}}, "structure": {"origin_choice": 2, "cell": {"a": 4.025, "c": 9.701}, "sites": [["Zr", "2c", 0.25, 0.25, 0.2509], ["Ir", "2a", 0.75, 0.25, 0], ["Ir", "2c", 0.25, 0.25, 0.6289], ["Si", "2b", 0.75, 0.25, 0.5], ["Si", "2c", 0.25, 0.25, 0.8656]], "relaxed_in": "r²SCAN", "starting_structure": "a calculated one, made by putting other elements into a structure from the Materials Project or the Crystallography Open Database and relaxing it with the learned potential PET-OMat"}, "ground_state": {"method": "r²SCAN", "program": "dft", "energy_above_hull_meV_per_atom": 11, "magnetic_order": "none"}, "notes_on_the_results": {"notes": ["By Löwdin's projections in the DFT code, Ir1's d orbitals hold 8.09 electrons, and dxy + dx²−y² − (dxz + dyz)/2 − dz² is −0.15, with z along the axis of Vzz; Ir2's d orbitals hold 8.17 electrons, and dxy + dx²−y² − (dxz + dyz)/2 − dz² is −0.01, with z along the axis of Vzz. These counts move charge from anions to cations, so they compare only between sites with like neighbours, and to about 0.03 electron. A positive imbalance makes Vzz more positive, but uneven p orbitals, which aren't counted, often outweigh it.", "The gradient at Ir1 and Ir2 is less sure than the known error says.", "At Zr, Si1 and Si2, a coarser mesh of k-points may change the gradient by up to a quarter, or by 0.04 × 10²¹ V/m² where it is small."]}, "run_times": {"this_property": ["r²SCAN single point with electric field gradients (10 atoms, 2,400 k-points): 51 s on 4 vCPUs (Intel Xeon).", "r²SCAN single point with electric field gradients on a coarser k-mesh as a check (10 atoms, 1,210 k-points): 53 s on 4 vCPUs (Intel Xeon).", "r²SCAN single point (10 atoms, 576 k-points): 24 s on 4 vCPUs (AMD EPYC).", "Together these used 8.5 vCPU-minutes."]}}